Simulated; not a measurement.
{"formula": "Cu2ScGaO4", "space_group": "P-3m1", "property": "orbital make-up of the electronic states", "method": {"name": "r²SCAN, with Löwdin's projections of the states", "program": "our DFT code", "known_error": "In our tests on 61 crystals, our DFT code and VASP agreed within 0.05 eV on a centre and 1 point on a share nine times in ten, but another choice of orbitals often changes a share by 10 to 60% of itself, and typically moves a centre by 0.1 eV, or by 0.3 for an early metal's d and 0.7 for a metal's p."}, "notes": ["Our DFT code projects the states on free atoms' orbitals, made orthogonal by Löwdin's method, and our own script averages over energy, so counts and shares are approximate.", "A shell's centre is the mean energy of the middle 80% of its filled states, over all its element's atoms, and its marks are the means around their 10% and 90% points. Its count includes its share of the bonds, so a formally empty shell has one too.", "What a shell has below the lowest energy that is counted, as in the 2s bands of N, O and F, is left out, so its count can be short.", "Energies are from the valence-band top, and states are counted down to −12 eV, or −17 for Ga 4s. A shell may have gaps between its marks, so its centre is a mean and needn't be a level. Weight in a distant band can pull a mark far out, and the centre too.", "The shares of the highest filled and the lowest empty state are means over any states that are degenerate with them. Those within 0.3 eV can differ, since a flatter band nearby can outweigh that state.", "The d shell of Sc is wide enough to take in part of the neighbours' states, so its weight in the filled states can be too high.", "The remaining notes are on the crystal's structure and ground state.", "r²SCAN binds monovalent Cu in oxides too weakly against divalent Cu and the metal, by about 0.1 eV for each Cu atom in our test against measurement. So it makes Cu₂O unstable against CuO and Cu, though the real one is stable.", "r²SCAN puts Cu's and Ag's filled d levels too high, so such a compound's gap is typically 0.8 to 1.5 eV too narrow, and can close."], "caution": "Some of these results are doubtful; see the notes after them.", "values": {"filled_shells": {"Cu 3d": {"electrons_per_atom": 9.6, "centre_eV": -1.39, "lower_mark_eV": -3.4, "upper_mark_eV": -0.6}, "Sc 3d": {"electrons_per_atom": 1.2, "centre_eV": -4.61, "lower_mark_eV": -6.1, "upper_mark_eV": -1.6}, "Ga 4s": {"electrons_per_atom": 0.6, "centre_eV": -7.48, "lower_mark_eV": -8.0, "upper_mark_eV": -4.0}, "Ga 4p": {"electrons_per_atom": 0.8, "centre_eV": -5.37, "lower_mark_eV": -6.9, "upper_mark_eV": -2.7}, "O 2p": {"electrons_per_atom": 5.0, "centre_eV": -4.53, "lower_mark_eV": -6.7, "upper_mark_eV": -2.3}}, "shares_within_0.3_eV_of_the_valence_band_top_percent": {"Cu 3d": 73, "O 2p": 13, "Sc 3d": 1, "the rest": 12}, "shares_within_0.3_eV_of_the_conduction_band_bottom_percent": {"Ga 4s": 27, "Cu 3d": 21, "O 2p": 6, "Sc 3d": 4, "Ga 4p": 1, "the rest": 42}, "shares_of_the_highest_filled_state_percent": {"Cu 3d": 72, "O 2p": 16, "Sc 3d": 1, "the rest": 12}, "shares_of_the_lowest_empty_state_percent": {"Ga 4s": 27, "Cu 3d": 23, "Sc 3d": 5, "O 2p": 2, "the rest": 44}}, "structure": {"cell": {"a": 3.092, "c": 11.411}, "sites": [["Cu", "2d", "1/3", "2/3", 0.2538], ["Sc", "1a", 0, 0, 0], ["Ga", "1b", 0, 0, 0.5], ["O", "2d", "1/3", "2/3", 0.0937], ["O", "2d", "1/3", "2/3", 0.4154]], "relaxed_in": "r²SCAN", "starting_structure": "a calculated one from the Open Quantum Materials Database"}, "ground_state": {"method": "r²SCAN", "program": "our DFT code", "energy_above_hull_meV_per_atom": 38, "magnetic_order": "none"}, "notes_on_the_results": {"notes": ["The rest of the states lies in shells that aren't named, such as most elements' outer s, or in no orbital, as between the atoms. At the conduction-band bottom it is so large that the named shells are a poor description. Most metals' empty p shells aren't projected on, so their neighbours' counts and shares take in part of that weight."]}, "run_times": {"this_property": ["Our DFT code, r²SCAN single point with density of states (8 atoms, 243 k-points, 2,205-point k-mesh for the density of states): 10 s on 16 vCPUs (AMD EPYC)."]}}